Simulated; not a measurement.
{"material": "amorphous Hf₀.₆Sc₀.₄O₁.₃₁N₀.₃₃ on GaN", "family": "amorphous insulators on GaN and silicon carbide", "design": {"channel": "GaN", "host": "Hf", "guest": "Sc", "share": 0.4, "nitrogen": 0.2}, "what": "one periodic stack of amorphous Hf₀.₆Sc₀.₄O₁.₃₁N₀.₃₃ and GaN(0001), with two interfaces", "formula": "Ga120Hf25Sc17H18N135O62", "method": "Quenched from the melt with the learned potential PET-MAD, and partly relaxed in r²SCAN with the channel's inner planes held. The barriers use this stack's line-up, HSE06 edges for the channel, and dielectric-dependent PBE0 edges for the vibrating glass. The channel is two mirrored halves, whose backs are capped with hydrogen and face each other across a gap.", "check_against_measurements": {"summary": "Barriers for holes were compared with 18 photoemission values from three groups, mostly of simple oxides on GaN. A change of insulator within one group's values was 0.63 eV off, against 1.03 eV for predicting no change, but among the metal oxides alone it was hardly better than predicting no change. Barriers for electrons failed the same check (1.6 eV off, no better than no change), and oxynitrides, the interface's own dipole and the other properties are unchecked.", "properties": {"barrier for holes": {"bar": "missed, with an error in a change of 0.63 eV, where 0.5 was allowed and predicting no change gives 1.03", "least_change_taken_as_resolved": "0.65 eV"}}, "failed": {"barrier for electrons": "an error in a change of 1.63 eV, against a bar of 0.50 and 1.60 for predicting no change"}}, "known_limit": "Against 12 measured cases on GaN and SiC, ten of this method's conduction edges were within about 0.8 eV, as often high as low. MgO's was about 3 eV too low, and that of an oxide of Al and Ti 1.5 eV too high. So a change in the barrier for electrons between insulators was no better than predicting none.", "caveats": ["By our own rule, a cell is partly crystallised if its cations' strongest Bragg peak is over half a perfect crystal's. Glassy ones have 0.15 to 0.4 of it, and some lie between.", "The hybrid's gaps of these glasses can miss those of real films by about 2 eV either way. Silica's is 9.9 eV against a measured 8.9 (Afanas'ev and Stesmans, 2000), and MgO's barriers on GaN are 2.3 eV for holes and 0.1 for electrons, against a measured 1.2 and 2.8 (Supardan and colleagues, 2019)."], "against_photoemission": "This very pair wasn't compared. In the check's HfO₂ on GaN, the barrier for holes is 0.31 eV above the median of 2 series of measurements (whose values span 1.3 eV). Nitrogen moves the valence edge, and this design may miss by another amount.", "quench_ps": 13.8, "partly_crystallised": false, "strongest_bragg_peak_of_the_cations": 0.307, "barriers_ev": {"electrons": 1.787, "holes": -0.359}, "r2scan_gap_at_one_k_point_ev": 1.662, "largest_force_left_ev_angstrom": 0.105, "structure_from_learned_potential": {"lattice_angstrom": [[9.567, 5.524, 0.0], [-9.567, 5.524, 0.0], [0.0, 0.0, 45.06]], "sites_fractional": [["Ga", 0.9989, 0.4954, 0.624], ["Ga", 0.1646, 0.822, 0.6226], ["Ga", 0.9967, 0.9993, 0.6201], ["Ga", 0.1688, 0.3313, 0.6238], ["Ga", 0.33, 0.6569, 0.6222], ["Ga", 0.33, 0.1633, 0.6202], ["Ga", 0.499, 0.4977, 0.6233], ["Ga", 0.6676, 0.8261, 0.6231], ["Ga", 0.4975, 0.993, 0.6223], ["Ga", 0.6648, 0.3264, 0.6217], ["Ga", 0.8307, 0.6585, 0.6233], ["Ga", 0.8287, 0.1584, 0.6231], ["N", 0.1645, 0.6577, 0.6079], ["N", 0.3302, 0.9939, 0.6088], ["N", 0.1657, 0.1653, 0.6073], ["N", 0.3337, 0.4945, 0.608], ["N", 0.498, 0.8267, 0.6092], ["N", 0.4998, 0.3308, 0.6086], ["N", 0.6663, 0.66, 0.6082], ["N", 0.8273, 0.994, 0.607], ["N", 0.6627, 0.1601, 0.6082], ["N", 0.832, 0.4932, 0.6087], ["N", 0.9988, 0.8287, 0.6101], ["N", 0.9982, 0.3275, 0.6104], ["Ga", 0.1663, 0.6651, 0.5649], ["Ga", 0.3331, 0.999, 0.565], ["Ga", 0.1666, 0.1673, 0.5644], ["Ga", 0.3335, 0.4991, 0.5649], ["Ga", 0.5001, 0.8324, 0.5654], ["Ga", 0.5005, 0.3339, 0.565], ["Ga", 0.6666, 0.6659, 0.5651], ["Ga", 0.8318, 0.9994, 0.5645], ["Ga", 0.6664, 0.1658, 0.5649], ["Ga", 0.8336, 0.4993, 0.5652], ["Ga", 0.9997, 0.8324, 0.5654], ["Ga", 0.9999, 0.3326, 0.5659], ["N", 0.0, 0.5, 0.5508], ["N", 0.1667, 0.8333, 0.5508], ["N", 0.0, 0.0, 0.5508], ["N", 0.1667, 0.3333, 0.5508], ["N", 0.3333, 0.6667, 0.5508], ["N", 0.3333, 0.1667, 0.5508], ["N", 0.5, 0.5, 0.5508], ["N", 0.6667, 0.8333, 0.5508], ["N", 0.5, 0.0, 0.5508], ["N", 0.6667, 0.3333, 0.5508], ["N", 0.8333, 0.6667, 0.5508], ["N", 0.8333, 0.1667, 0.5508], ["Ga", 0.0, 0.5, 0.5074], ["Ga", 0.1667, 0.8333, 0.5074], ["Ga", 0.0, 0.0, 0.5074], ["Ga", 0.1667, 0.3333, 0.5074], ["Ga", 0.3333, 0.6667, 0.5074], ["Ga", 0.3333, 0.1667, 0.5074], ["Ga", 0.5, 0.5, 0.5074], ["Ga", 0.6667, 0.8333, 0.5074], ["Ga", 0.5, 0.0, 0.5074], ["Ga", 0.6667, 0.3333, 0.5074], ["Ga", 0.8333, 0.6667, 0.5074], ["Ga", 0.8333, 0.1667, 0.5074], ["N", 0.1667, 0.6667, 0.4932], ["N", 0.3333, 1.0, 0.4932], ["N", 0.1667, 0.1667, 0.4932], ["N", 0.3333, 0.5, 0.4932], ["N", 0.5, 0.8333, 0.4932], ["N", 0.5, 0.3333, 0.4932], ["N", 0.6667, 0.6667, 0.4932], ["N", 0.8333, 1.0, 0.4932], ["N", 0.6667, 0.1667, 0.4932], ["N", 0.8333, 0.5, 0.4932], ["N", 0.0, 0.8333, 0.4932], ["N", 1.0, 0.3333, 0.4932], ["Ga", 0.1667, 0.6667, 0.4498], ["Ga", 0.3333, 1.0, 0.4498], ["Ga", 0.1667, 0.1667, 0.4498], ["Ga", 0.3333, 0.5, 0.4498], ["Ga", 0.5, 0.8333, 0.4498], ["Ga", 0.5, 0.3333, 0.4498], ["Ga", 0.6667, 0.6667, 0.4498], ["Ga", 0.8333, 1.0, 0.4498], ["Ga", 0.6667, 0.1667, 0.4498], ["Ga", 0.8333, 0.5, 0.4498], ["Ga", 0.0, 0.8333, 0.4498], ["Ga", 1.0, 0.3333, 0.4498], ["N", 0.0, 0.5, 0.4356], ["N", 0.1667, 0.8333, 0.4356], ["N", 0.0, 0.0, 0.4356], ["N", 0.1667, 0.3333, 0.4356], ["N", 0.3333, 0.6667, 0.4356], ["N", 0.3333, 0.1667, 0.4356], ["N", 0.5, 0.5, 0.4356], ["N", 0.6667, 0.8333, 0.4356], ["N", 0.5, 0.0, 0.4356], ["N", 0.6667, 0.3333, 0.4356], ["N", 0.8333, 0.6667, 0.4356], ["N", 0.8333, 0.1667, 0.4356], ["Ga", 0.0, 0.5, 0.3921], ["Ga", 0.1667, 0.8333, 0.3921], ["Ga", 0.0, 0.0, 0.3921], ["Ga", 0.1667, 0.3333, 0.3921], ["Ga", 0.3333, 0.6667, 0.3921], ["Ga", 0.3333, 0.1667, 0.3921], ["Ga", 0.5, 0.5, 0.3921], ["Ga", 0.6667, 0.8333, 0.3921], ["Ga", 0.5, 0.0, 0.3921], ["Ga", 0.6667, 0.3333, 0.3921], ["Ga", 0.8333, 0.6667, 0.3921], ["Ga", 0.8333, 0.1667, 0.3921], ["N", 0.1667, 0.6667, 0.3779], ["N", 0.3333, 1.0, 0.3779], ["N", 0.1667, 0.1667, 0.3779], ["N", 0.3333, 0.5, 0.3779], ["N", 0.5, 0.8333, 0.3779], ["N", 0.5, 0.3333, 0.3779], ["N", 0.6667, 0.6667, 0.3779], ["N", 0.8333, 1.0, 0.3779], ["N", 0.6667, 0.1667, 0.3779], ["N", 0.8333, 0.5, 0.3779], ["N", 0.0, 0.8333, 0.3779], ["N", 1.0, 0.3333, 0.3779], ["H", 0.3333, 1.0, 0.3553], ["H", 0.1667, 0.1667, 0.3553], ["H", 0.3333, 0.5, 0.3553], ["H", 0.5, 0.8333, 0.3553], ["H", 0.6667, 0.6667, 0.3553], ["H", 0.6667, 0.1667, 0.3553], ["H", 0.8333, 0.5, 0.3553], ["H", 0.0, 0.8333, 0.3553], ["H", 1.0, 0.3333, 0.3553], ["Ga", 0.0093, 0.5062, 0.9946], ["Ga", 0.1781, 0.8391, 0.998], ["Ga", 0.0045, 0.0063, 0.0075], ["Ga", 0.1756, 0.3402, 0.9984], ["Ga", 0.3364, 0.6717, 0.001], ["Ga", 0.3395, 0.1694, 0.0018], ["Ga", 0.5006, 0.5027, 0.002], ["Ga", 0.6684, 0.8356, 0.0007], ["Ga", 0.5084, 0.0039, 0.9988], ["Ga", 0.668, 0.3376, 0.998], ["Ga", 0.8363, 0.6674, 0.0073], ["Ga", 0.838, 0.1785, 0.9982], ["N", 0.1664, 0.6693, 0.0135], ["N", 0.3403, 0.002, 0.0143], ["N", 0.1715, 0.1714, 0.0148], ["N", 0.3349, 0.5047, 0.0154], ["N", 0.5046, 0.8378, 0.0148], ["N", 0.5055, 0.3379, 0.0149], ["N", 0.6717, 0.6715, 0.015], ["N", 0.8366, 0.0075, 0.0129], ["N", 0.6714, 0.1728, 0.0136], ["N", 0.8405, 0.5023, 0.013], ["N", 0.0062, 0.8377, 0.0126], ["N", 0.0064, 0.3393, 0.0121], ["Ga", 0.1659, 0.666, 0.0569], ["Ga", 0.3348, 0.9999, 0.0575], ["Ga", 0.1697, 0.17, 0.0587], ["Ga", 0.3329, 0.5006, 0.058], ["Ga", 0.4995, 0.834, 0.0579], ["Ga", 0.5016, 0.334, 0.0579], ["Ga", 0.6655, 0.6668, 0.0588], ["Ga", 0.8318, 0.0016, 0.0581], ["Ga", 0.6667, 0.1672, 0.0571], ["Ga", 0.8344, 0.4973, 0.0575], ["Ga", 0.0027, 0.8337, 0.059], ["Ga", 0.0012, 0.3348, 0.0563], ["N", 0.0, 0.5, 0.0718], ["N", 0.1667, 0.8333, 0.0718], ["N", 0.0, 0.0, 0.0718], ["N", 0.1667, 0.3333, 0.0718], ["N", 0.3333, 0.6667, 0.0718], ["N", 0.3333, 0.1667, 0.0718], ["N", 0.5, 0.5, 0.0718], ["N", 0.6667, 0.8333, 0.0718], ["N", 0.5, 0.0, 0.0718], ["N", 0.6667, 0.3333, 0.0718], ["N", 0.8333, 0.6667, 0.0718], ["N", 0.8333, 0.1667, 0.0718], ["Ga", 0.0, 0.5, 0.1153], ["Ga", 0.1667, 0.8333, 0.1153], ["Ga", 0.0, 0.0, 0.1153], ["Ga", 0.1667, 0.3333, 0.1153], ["Ga", 0.3333, 0.6667, 0.1153], ["Ga", 0.3333, 0.1667, 0.1153], ["Ga", 0.5, 0.5, 0.1153], ["Ga", 0.6667, 0.8333, 0.1153], ["Ga", 0.5, 0.0, 0.1153], ["Ga", 0.6667, 0.3333, 0.1153], ["Ga", 0.8333, 0.6667, 0.1153], ["Ga", 0.8333, 0.1667, 0.1153], ["N", 0.1667, 0.6667, 0.1295], ["N", 0.3333, 1.0, 0.1295], ["N", 0.1667, 0.1667, 0.1295], ["N", 0.3333, 0.5, 0.1295], ["N", 0.5, 0.8333, 0.1295], ["N", 0.5, 0.3333, 0.1295], ["N", 0.6667, 0.6667, 0.1295], ["N", 0.8333, 1.0, 0.1295], ["N", 0.6667, 0.1667, 0.1295], ["N", 0.8333, 0.5, 0.1295], ["N", 0.0, 0.8333, 0.1295], ["N", 1.0, 0.3333, 0.1295], ["Ga", 0.1667, 0.6667, 0.1729], ["Ga", 0.3333, 1.0, 0.1729], ["Ga", 0.1667, 0.1667, 0.1729], ["Ga", 0.3333, 0.5, 0.1729], ["Ga", 0.5, 0.8333, 0.1729], ["Ga", 0.5, 0.3333, 0.1729], ["Ga", 0.6667, 0.6667, 0.1729], ["Ga", 0.8333, 1.0, 0.1729], ["Ga", 0.6667, 0.1667, 0.1729], ["Ga", 0.8333, 0.5, 0.1729], ["Ga", 0.0, 0.8333, 0.1729], ["Ga", 1.0, 0.3333, 0.1729], ["N", 0.0, 0.5, 0.1871], ["N", 0.1667, 0.8333, 0.1871], ["N", 0.0, 0.0, 0.1871], ["N", 0.1667, 0.3333, 0.1871], ["N", 0.3333, 0.6667, 0.1871], ["N", 0.3333, 0.1667, 0.1871], ["N", 0.5, 0.5, 0.1871], ["N", 0.6667, 0.8333, 0.1871], ["N", 0.5, 0.0, 0.1871], ["N", 0.6667, 0.3333, 0.1871], ["N", 0.8333, 0.6667, 0.1871], ["N", 0.8333, 0.1667, 0.1871], ["Ga", 0.0, 0.5, 0.2306], ["Ga", 0.1667, 0.8333, 0.2306], ["Ga", 0.0, 0.0, 0.2306], ["Ga", 0.1667, 0.3333, 0.2306], ["Ga", 0.3333, 0.6667, 0.2306], ["Ga", 0.3333, 0.1667, 0.2306], ["Ga", 0.5, 0.5, 0.2306], ["Ga", 0.6667, 0.8333, 0.2306], ["Ga", 0.5, 0.0, 0.2306], ["Ga", 0.6667, 0.3333, 0.2306], ["Ga", 0.8333, 0.6667, 0.2306], ["Ga", 0.8333, 0.1667, 0.2306], ["N", 0.1667, 0.6667, 0.2448], ["N", 0.3333, 1.0, 0.2448], ["N", 0.1667, 0.1667, 0.2448], ["N", 0.3333, 0.5, 0.2448], ["N", 0.5, 0.8333, 0.2448], ["N", 0.5, 0.3333, 0.2448], ["N", 0.6667, 0.6667, 0.2448], ["N", 0.8333, 1.0, 0.2448], ["N", 0.6667, 0.1667, 0.2448], ["N", 0.8333, 0.5, 0.2448], ["N", 0.0, 0.8333, 0.2448], ["N", 1.0, 0.3333, 0.2448], ["H", 0.3333, 1.0, 0.2674], ["H", 0.1667, 0.1667, 0.2674], ["H", 0.3333, 0.5, 0.2674], ["H", 0.5, 0.8333, 0.2674], ["H", 0.6667, 0.6667, 0.2674], ["H", 0.6667, 0.1667, 0.2674], ["H", 0.8333, 0.5, 0.2674], ["H", 0.0, 0.8333, 0.2674], ["H", 1.0, 0.3333, 0.2674], ["O", 0.4158, 0.6632, 0.7998], ["Sc", 0.0312, 0.8351, 0.7275], ["Sc", 0.3799, 0.3339, 0.9359], ["Sc", 0.6875, 0.1322, 0.8031], ["Hf", 0.3142, 0.5012, 0.6995], ["O", 0.6529, 0.3073, 0.6642], ["O", 0.0054, 0.792, 0.7724], ["O", 0.1397, 0.9967, 0.8935], ["O", 0.4982, 0.6828, 0.8589], ["O", 0.4187, 0.8555, 0.7635], ["O", 0.2011, 0.3434, 0.6645], ["Hf", 0.6071, 0.3251, 0.7524], ["O", 0.8287, 0.1903, 0.9557], ["O", 0.9427, 0.3178, 0.8985], ["Sc", 0.4822, 0.7189, 0.7546], ["Hf", 0.2116, 0.8778, 0.872], ["Hf", 0.2144, 0.5033, 0.7883], ["O", 0.0362, 0.464, 0.7651], ["O", 0.335, 0.5041, 0.7515], ["Sc", 0.6312, 0.7767, 0.822], ["O", 0.6482, 0.9723, 0.7114], ["O", 0.0439, 0.1383, 0.8612], ["O", 0.1284, 0.9862, 0.697], ["N", 0.0276, 0.8414, 0.8448], ["N", 0.7731, 0.4456, 0.7753], ["Hf", 0.132, 0.1627, 0.6891], ["O", 0.6713, 0.8213, 0.7759], ["O", 0.5327, 0.0177, 0.9573], ["O", 0.3627, 0.0673, 0.8547], ["O", 0.5618, 0.943, 0.8274], ["N", 0.6504, 0.0941, 0.8901], ["Sc", 0.6876, 0.4514, 0.8146], ["N", 0.5437, 0.1407, 0.7754], ["Hf", 0.2929, 0.2872, 0.759], ["N", 0.1203, 0.2875, 0.7753], ["N", 0.9787, 0.13, 0.7184], ["O", 0.3357, 0.6962, 0.7154], ["O", 0.0646, 0.6827, 0.8925], ["Sc", 0.3747, 0.0331, 0.9363], ["O", 0.4925, 0.5155, 0.9088], ["Hf", 0.9293, 0.9233, 0.8773], ["O", 0.494, 0.511, 0.9623], ["Sc", 0.3023, 0.9877, 0.6841], ["Hf", 0.0941, 0.94, 0.8048], ["Hf", 0.4945, 0.3223, 0.6876], ["N", 0.7241, 0.4471, 0.8796], ["O", 0.7798, 0.9321, 0.8524], ["N", 0.2592, 0.571, 0.9057], ["O", 0.5248, 0.656, 0.7126], ["Sc", 0.4757, 0.6527, 0.9357], ["O", 0.663, 0.8372, 0.9602], ["O", 0.3284, 0.1656, 0.6618], ["Sc", 0.127, 0.3766, 0.9221], ["Sc", 0.4211, 0.1716, 0.8113], ["O", 0.3285, 0.6379, 0.6635], ["O", 0.8131, 0.6255, 0.6643], ["O", 0.9874, 0.0508, 0.6585], ["Hf", 0.69, 0.666, 0.6926], ["O", 0.8717, 0.2062, 0.8297], ["O", 0.8019, 0.3026, 0.7164], ["O", 0.2876, 0.9563, 0.7985], ["O", 0.3045, 0.7667, 0.8518], ["Hf", 0.1995, 0.6934, 0.9295], ["Sc", 0.5007, 0.8072, 0.6851], ["Hf", 0.9674, 0.2898, 0.74], ["Hf", 0.973, 0.594, 0.7805], ["O", 0.6759, 0.6198, 0.8298], ["N", 0.6725, 0.8095, 0.6647], ["O", 0.7881, 0.1358, 0.6635], ["O", 0.995, 0.5146, 0.6649], ["O", 0.2042, 0.8527, 0.9574], ["N", 0.4768, 0.1491, 0.714], ["Sc", 0.57, 0.2373, 0.8744], ["Hf", 0.8365, 0.3597, 0.9329], ["O", 0.1685, 0.657, 0.7993], ["O", 0.486, 0.9811, 0.665], ["O", 0.9025, 0.5585, 0.8241], ["O", 0.2015, 0.3349, 0.9585], ["O", 0.338, 0.6849, 0.9604], ["O", 0.4568, 0.3484, 0.8543], ["Hf", 0.6471, 0.1367, 0.6929], ["O", 0.1817, 0.4161, 0.8301], ["O", 0.2145, 0.1499, 0.8213], ["N", 0.343, 0.8811, 0.9046], ["N", 0.652, 0.4678, 0.7135], ["Hf", 0.9028, 0.6261, 0.8654], ["N", 0.0163, 0.5051, 0.9513], ["Sc", 0.2891, 0.5733, 0.8617], ["O", 0.1881, 0.8029, 0.6629], ["Hf", 0.3697, 0.0022, 0.7528], ["O", 0.1184, 0.4488, 0.7098], ["O", 0.2354, 0.2989, 0.902], ["O", 0.8012, 0.7199, 0.8852], ["Hf", 0.5012, 0.8868, 0.8751], ["O", 0.4192, 0.203, 0.9061], ["Hf", 0.5968, 0.5434, 0.8728], ["Sc", 0.84, 0.9744, 0.7577], ["O", 0.6887, 0.3534, 0.9576], ["O", 0.3209, 0.3144, 0.7128], ["O", 0.8347, 0.8305, 0.7178], ["Hf", 0.2623, 0.1875, 0.8714], ["O", 0.8174, 0.14, 0.7676], ["N", 0.9815, 0.6311, 0.7201], ["O", 0.5019, 0.4913, 0.6654], ["O", 0.6205, 0.2475, 0.8293], ["Hf", 0.8364, 0.4854, 0.6935], ["Hf", 0.1538, 0.6586, 0.6964], ["Hf", 0.8445, 0.1433, 0.873], ["O", 0.8616, 0.0242, 0.908], ["Hf", 0.048, 0.2024, 0.8165], ["O", 0.226, 0.0774, 0.7578], ["Hf", 0.6902, 0.9956, 0.9337], ["Sc", 0.3635, 0.8197, 0.8071], ["N", 0.4747, 0.3472, 0.7812], ["Sc", 0.8233, 0.9903, 0.6869], ["O", 0.3435, 0.1677, 0.9617], ["O", 0.2375, 0.8597, 0.7205], ["O", 0.9578, 0.0073, 0.795], ["O", 0.5693, 0.8244, 0.9088]]}, "structure_after_r2scan": {"lattice_angstrom": [[9.567, 5.524, 0.0], [-9.567, 5.524, 0.0], [0.0, 0.0, 45.06]], "sites_fractional": [["Ga", 0.9976, 0.4968, 0.6235], ["Ga", 0.1635, 0.8244, 0.6222], ["Ga", 0.9952, 0.0011, 0.6207], ["Ga", 0.1674, 0.3328, 0.6241], ["Ga", 0.328, 0.6583, 0.622], ["Ga", 0.3286, 0.1649, 0.6204], ["Ga", 0.4973, 0.499, 0.6235], ["Ga", 0.6664, 0.8274, 0.6234], ["Ga", 0.4958, 0.9949, 0.6226], ["Ga", 0.6628, 0.3274, 0.6218], ["Ga", 0.8279, 0.6592, 0.623], ["Ga", 0.8274, 0.1604, 0.6233], ["N", 0.1632, 0.6598, 0.6076], ["N", 0.3295, 0.996, 0.6086], ["N", 0.1641, 0.1665, 0.6074], ["N", 0.3321, 0.4958, 0.6079], ["N", 0.4966, 0.8284, 0.6092], ["N", 0.4984, 0.3322, 0.6086], ["N", 0.6641, 0.661, 0.608], ["N", 0.8267, 0.9961, 0.6072], ["N", 0.6614, 0.1614, 0.6082], ["N", 0.8303, 0.494, 0.6084], ["N", 0.9967, 0.8302, 0.61], ["N", 0.9971, 0.3287, 0.6102], ["Ga", 0.1663, 0.6654, 0.5648], ["Ga", 0.3332, 0.9994, 0.5651], ["Ga", 0.1664, 0.1675, 0.5647], ["Ga", 0.3334, 0.4992, 0.5651], ["Ga", 0.5, 0.8327, 0.5656], ["Ga", 0.5004, 0.3342, 0.5652], ["Ga", 0.6662, 0.666, 0.5652], ["Ga", 0.8318, 0.9995, 0.5648], ["Ga", 0.6661, 0.1659, 0.5651], ["Ga", 0.8333, 0.4993, 0.5652], ["Ga", 0.9993, 0.8327, 0.5656], ["Ga", 0.9999, 0.3327, 0.5661], ["N", 0.0, 0.5, 0.5508], ["N", 0.1667, 0.8333, 0.5508], ["N", 0.0, 0.0, 0.5508], ["N", 0.1667, 0.3333, 0.5508], ["N", 0.3333, 0.6667, 0.5508], ["N", 0.3333, 0.1667, 0.5508], ["N", 0.5, 0.5, 0.5508], ["N", 0.6667, 0.8333, 0.5508], ["N", 0.5, 0.0, 0.5508], ["N", 0.6667, 0.3333, 0.5508], ["N", 0.8333, 0.6667, 0.5508], ["N", 0.8333, 0.1667, 0.5508], ["Ga", 0.0, 0.5, 0.5074], ["Ga", 0.1667, 0.8333, 0.5074], ["Ga", 0.0, 0.0, 0.5074], ["Ga", 0.1667, 0.3333, 0.5074], ["Ga", 0.3333, 0.6667, 0.5074], ["Ga", 0.3333, 0.1667, 0.5074], ["Ga", 0.5, 0.5, 0.5074], ["Ga", 0.6667, 0.8333, 0.5074], ["Ga", 0.5, 0.0, 0.5074], ["Ga", 0.6667, 0.3333, 0.5074], ["Ga", 0.8333, 0.6667, 0.5074], ["Ga", 0.8333, 0.1667, 0.5074], ["N", 0.1667, 0.6667, 0.4932], ["N", 0.3333, 1.0, 0.4932], ["N", 0.1667, 0.1667, 0.4932], ["N", 0.3333, 0.5, 0.4932], ["N", 0.5, 0.8333, 0.4932], ["N", 0.5, 0.3333, 0.4932], ["N", 0.6667, 0.6667, 0.4932], ["N", 0.8333, 1.0, 0.4932], ["N", 0.6667, 0.1667, 0.4932], ["N", 0.8333, 0.5, 0.4932], ["N", 0.0, 0.8333, 0.4932], ["N", 1.0, 0.3333, 0.4932], ["Ga", 0.1667, 0.6667, 0.4498], ["Ga", 0.3333, 1.0, 0.4498], ["Ga", 0.1667, 0.1667, 0.4498], ["Ga", 0.3333, 0.5, 0.4498], ["Ga", 0.5, 0.8333, 0.4498], ["Ga", 0.5, 0.3333, 0.4498], ["Ga", 0.6667, 0.6667, 0.4498], ["Ga", 0.8333, 1.0, 0.4498], ["Ga", 0.6667, 0.1667, 0.4498], ["Ga", 0.8333, 0.5, 0.4498], ["Ga", 0.0, 0.8333, 0.4498], ["Ga", 1.0, 0.3333, 0.4498], ["N", 0.0, 0.5, 0.4356], ["N", 0.1667, 0.8333, 0.4356], ["N", 0.0, 0.0, 0.4356], ["N", 0.1667, 0.3333, 0.4356], ["N", 0.3333, 0.6667, 0.4356], ["N", 0.3333, 0.1667, 0.4356], ["N", 0.5, 0.5, 0.4356], ["N", 0.6667, 0.8333, 0.4356], ["N", 0.5, 0.0, 0.4356], ["N", 0.6667, 0.3333, 0.4356], ["N", 0.8333, 0.6667, 0.4356], ["N", 0.8333, 0.1667, 0.4356], ["Ga", 0.0, 0.5, 0.3921], ["Ga", 0.1667, 0.8333, 0.3921], ["Ga", 0.0, 0.0, 0.3921], ["Ga", 0.1667, 0.3333, 0.3921], ["Ga", 0.3333, 0.6667, 0.3921], ["Ga", 0.3333, 0.1667, 0.3921], ["Ga", 0.5, 0.5, 0.3921], ["Ga", 0.6667, 0.8333, 0.3921], ["Ga", 0.5, 0.0, 0.3921], ["Ga", 0.6667, 0.3333, 0.3921], ["Ga", 0.8333, 0.6667, 0.3921], ["Ga", 0.8333, 0.1667, 0.3921], ["N", 0.1667, 0.6667, 0.3779], ["N", 0.3333, 1.0, 0.3779], ["N", 0.1667, 0.1667, 0.3779], ["N", 0.3333, 0.5, 0.3779], ["N", 0.5, 0.8333, 0.3779], ["N", 0.5, 0.3333, 0.3779], ["N", 0.6667, 0.6667, 0.3779], ["N", 0.8333, 1.0, 0.3779], ["N", 0.6667, 0.1667, 0.3779], ["N", 0.8333, 0.5, 0.3779], ["N", 0.0, 0.8333, 0.3779], ["N", 1.0, 0.3333, 0.3779], ["H", 0.3333, 1.0, 0.3553], ["H", 0.1667, 0.1667, 0.3553], ["H", 0.3333, 0.5, 0.3553], ["H", 0.5, 0.8333, 0.3553], ["H", 0.6667, 0.6667, 0.3553], ["H", 0.6667, 0.1667, 0.3553], ["H", 0.8333, 0.5, 0.3553], ["H", 0.0, 0.8333, 0.3553], ["H", 1.0, 0.3333, 0.3553], ["Ga", 0.0071, 0.5064, 0.9934], ["Ga", 0.1778, 0.8399, 0.998], ["Ga", 0.0036, 0.0068, 0.0067], ["Ga", 0.1744, 0.3413, 0.9981], ["Ga", 0.3344, 0.6708, 0.0001], ["Ga", 0.3383, 0.1704, 0.0016], ["Ga", 0.5004, 0.5015, 0.0022], ["Ga", 0.6679, 0.8365, 0.0007], ["Ga", 0.5076, 0.0045, 0.999], ["Ga", 0.6669, 0.3353, 0.9987], ["Ga", 0.8347, 0.6667, 0.0066], ["Ga", 0.8367, 0.1781, 0.9976], ["N", 0.1659, 0.6695, 0.0133], ["N", 0.3399, 0.0034, 0.0146], ["N", 0.17, 0.1718, 0.0148], ["N", 0.335, 0.5054, 0.0154], ["N", 0.5028, 0.8369, 0.0147], ["N", 0.5047, 0.3372, 0.0155], ["N", 0.6714, 0.6723, 0.0153], ["N", 0.8361, 0.0074, 0.0133], ["N", 0.6711, 0.1715, 0.0143], ["N", 0.8393, 0.5025, 0.0133], ["N", 0.0048, 0.8376, 0.0128], ["N", 0.0053, 0.3399, 0.0121], ["Ga", 0.1657, 0.6657, 0.0564], ["Ga", 0.335, 0.0001, 0.0573], ["Ga", 0.1693, 0.1701, 0.0583], ["Ga", 0.3326, 0.5008, 0.0577], ["Ga", 0.499, 0.8338, 0.0574], ["Ga", 0.5015, 0.3338, 0.0579], ["Ga", 0.6656, 0.6671, 0.0586], ["Ga", 0.8318, 0.0018, 0.0577], ["Ga", 0.6668, 0.1668, 0.057], ["Ga", 0.8346, 0.4975, 0.0572], ["Ga", 0.0026, 0.8338, 0.0584], ["Ga", 0.001, 0.335, 0.0558], ["N", 0.0, 0.5, 0.0718], ["N", 0.1667, 0.8333, 0.0718], ["N", 0.0, 0.0, 0.0718], ["N", 0.1667, 0.3333, 0.0718], ["N", 0.3333, 0.6667, 0.0718], ["N", 0.3333, 0.1667, 0.0718], ["N", 0.5, 0.5, 0.0718], ["N", 0.6667, 0.8333, 0.0718], ["N", 0.5, 0.0, 0.0718], ["N", 0.6667, 0.3333, 0.0718], ["N", 0.8333, 0.6667, 0.0718], ["N", 0.8333, 0.1667, 0.0718], ["Ga", 0.0, 0.5, 0.1153], ["Ga", 0.1667, 0.8333, 0.1153], ["Ga", 0.0, 0.0, 0.1153], ["Ga", 0.1667, 0.3333, 0.1153], ["Ga", 0.3333, 0.6667, 0.1153], ["Ga", 0.3333, 0.1667, 0.1153], ["Ga", 0.5, 0.5, 0.1153], ["Ga", 0.6667, 0.8333, 0.1153], ["Ga", 0.5, 0.0, 0.1153], ["Ga", 0.6667, 0.3333, 0.1153], ["Ga", 0.8333, 0.6667, 0.1153], ["Ga", 0.8333, 0.1667, 0.1153], ["N", 0.1667, 0.6667, 0.1295], ["N", 0.3333, 1.0, 0.1295], ["N", 0.1667, 0.1667, 0.1295], ["N", 0.3333, 0.5, 0.1295], ["N", 0.5, 0.8333, 0.1295], ["N", 0.5, 0.3333, 0.1295], ["N", 0.6667, 0.6667, 0.1295], ["N", 0.8333, 1.0, 0.1295], ["N", 0.6667, 0.1667, 0.1295], ["N", 0.8333, 0.5, 0.1295], ["N", 0.0, 0.8333, 0.1295], ["N", 1.0, 0.3333, 0.1295], ["Ga", 0.1667, 0.6667, 0.1729], ["Ga", 0.3333, 1.0, 0.1729], ["Ga", 0.1667, 0.1667, 0.1729], ["Ga", 0.3333, 0.5, 0.1729], ["Ga", 0.5, 0.8333, 0.1729], ["Ga", 0.5, 0.3333, 0.1729], ["Ga", 0.6667, 0.6667, 0.1729], ["Ga", 0.8333, 1.0, 0.1729], ["Ga", 0.6667, 0.1667, 0.1729], ["Ga", 0.8333, 0.5, 0.1729], ["Ga", 0.0, 0.8333, 0.1729], ["Ga", 1.0, 0.3333, 0.1729], ["N", 0.0, 0.5, 0.1871], ["N", 0.1667, 0.8333, 0.1871], ["N", 0.0, 0.0, 0.1871], ["N", 0.1667, 0.3333, 0.1871], ["N", 0.3333, 0.6667, 0.1871], ["N", 0.3333, 0.1667, 0.1871], ["N", 0.5, 0.5, 0.1871], ["N", 0.6667, 0.8333, 0.1871], ["N", 0.5, 0.0, 0.1871], ["N", 0.6667, 0.3333, 0.1871], ["N", 0.8333, 0.6667, 0.1871], ["N", 0.8333, 0.1667, 0.1871], ["Ga", 0.0, 0.5, 0.2306], ["Ga", 0.1667, 0.8333, 0.2306], ["Ga", 0.0, 0.0, 0.2306], ["Ga", 0.1667, 0.3333, 0.2306], ["Ga", 0.3333, 0.6667, 0.2306], ["Ga", 0.3333, 0.1667, 0.2306], ["Ga", 0.5, 0.5, 0.2306], ["Ga", 0.6667, 0.8333, 0.2306], ["Ga", 0.5, 0.0, 0.2306], ["Ga", 0.6667, 0.3333, 0.2306], ["Ga", 0.8333, 0.6667, 0.2306], ["Ga", 0.8333, 0.1667, 0.2306], ["N", 0.1667, 0.6667, 0.2448], ["N", 0.3333, 1.0, 0.2448], ["N", 0.1667, 0.1667, 0.2448], ["N", 0.3333, 0.5, 0.2448], ["N", 0.5, 0.8333, 0.2448], ["N", 0.5, 0.3333, 0.2448], ["N", 0.6667, 0.6667, 0.2448], ["N", 0.8333, 1.0, 0.2448], ["N", 0.6667, 0.1667, 0.2448], ["N", 0.8333, 0.5, 0.2448], ["N", 0.0, 0.8333, 0.2448], ["N", 1.0, 0.3333, 0.2448], ["H", 0.3333, 1.0, 0.2674], ["H", 0.1667, 0.1667, 0.2674], ["H", 0.3333, 0.5, 0.2674], ["H", 0.5, 0.8333, 0.2674], ["H", 0.6667, 0.6667, 0.2674], ["H", 0.6667, 0.1667, 0.2674], ["H", 0.8333, 0.5, 0.2674], ["H", 0.0, 0.8333, 0.2674], ["H", 1.0, 0.3333, 0.2674], ["O", 0.412, 0.6734, 0.7986], ["Sc", 0.0265, 0.8345, 0.7288], ["Sc", 0.3803, 0.3397, 0.9353], ["Sc", 0.6852, 0.1477, 0.8042], ["Hf", 0.3131, 0.5069, 0.6991], ["O", 0.6467, 0.3077, 0.664], ["O", 0.0106, 0.7844, 0.7745], ["O", 0.131, 0.0074, 0.8931], ["O", 0.4729, 0.6892, 0.8574], ["O", 0.3978, 0.8523, 0.7638], ["O", 0.1965, 0.3471, 0.6646], ["Hf", 0.613, 0.3356, 0.7528], ["O", 0.8252, 0.1812, 0.9563], ["O", 0.941, 0.3059, 0.9007], ["Sc", 0.4732, 0.7273, 0.7529], ["Hf", 0.2018, 0.8881, 0.8725], ["Hf", 0.2126, 0.5077, 0.7884], ["O", 0.0399, 0.4868, 0.7664], ["O", 0.3349, 0.5107, 0.7511], ["Sc", 0.6232, 0.7958, 0.8183], ["O", 0.6444, 0.976, 0.7117], ["O", 0.0333, 0.1369, 0.8604], ["O", 0.1256, 0.9941, 0.6992], ["N", 0.0242, 0.8483, 0.8441], ["N", 0.7709, 0.4562, 0.7779], ["Hf", 0.1272, 0.1678, 0.6902], ["O", 0.6632, 0.8377, 0.774], ["O", 0.5276, 0.0142, 0.9581], ["O", 0.3567, 0.081, 0.8558], ["O", 0.5558, 0.9522, 0.8264], ["N", 0.6459, 0.0941, 0.8919], ["Sc", 0.6575, 0.4601, 0.8142], ["N", 0.5397, 0.1461, 0.7756], ["Hf", 0.293, 0.296, 0.7592], ["N", 0.1185, 0.2967, 0.7748], ["N", 0.9722, 0.1403, 0.7187], ["O", 0.3367, 0.7046, 0.7147], ["O", 0.0589, 0.6996, 0.895], ["Sc", 0.3757, 0.0391, 0.9369], ["O", 0.4873, 0.5262, 0.9092], ["Hf", 0.9199, 0.9196, 0.8744], ["O", 0.5023, 0.5125, 0.9629], ["Sc", 0.2966, 0.9927, 0.6846], ["Hf", 0.0898, 0.9462, 0.8046], ["Hf", 0.4896, 0.3261, 0.6878], ["N", 0.756, 0.4236, 0.8935], ["O", 0.7706, 0.9314, 0.851], ["N", 0.236, 0.5738, 0.9017], ["O", 0.5222, 0.6597, 0.7118], ["Sc", 0.4894, 0.6628, 0.9384], ["O", 0.6647, 0.8379, 0.9603], ["O", 0.3234, 0.1682, 0.6616], ["Sc", 0.1262, 0.3835, 0.9218], ["Sc", 0.4157, 0.1722, 0.8116], ["O", 0.325, 0.6425, 0.6631], ["O", 0.8026, 0.6243, 0.6633], ["O", 0.9859, 0.0526, 0.659], ["Hf", 0.6913, 0.6717, 0.6938], ["O", 0.8685, 0.2139, 0.8305], ["O", 0.7967, 0.3086, 0.7171], ["O", 0.283, 0.961, 0.7993], ["O", 0.3031, 0.7936, 0.8521], ["Hf", 0.1951, 0.6968, 0.929], ["Sc", 0.4989, 0.8122, 0.6843], ["Hf", 0.9689, 0.3061, 0.7407], ["Hf", 0.9674, 0.5943, 0.7903], ["O", 0.6555, 0.6339, 0.8272], ["N", 0.6718, 0.8132, 0.6647], ["O", 0.7846, 0.1396, 0.6635], ["O", 0.9933, 0.5162, 0.664], ["O", 0.2039, 0.8582, 0.9581], ["N", 0.4715, 0.1509, 0.7137], ["Sc", 0.5734, 0.2507, 0.8766], ["Hf", 0.8275, 0.3642, 0.9309], ["O", 0.1579, 0.6385, 0.8109], ["O", 0.4835, 0.9846, 0.6649], ["O", 0.8694, 0.5472, 0.8308], ["O", 0.2046, 0.3434, 0.9586], ["O", 0.3344, 0.679, 0.9596], ["O", 0.4744, 0.3765, 0.8561], ["Hf", 0.6433, 0.1408, 0.6933], ["O", 0.181, 0.4133, 0.8297], ["O", 0.2116, 0.1594, 0.8213], ["N", 0.3375, 0.8893, 0.9053], ["N", 0.6492, 0.471, 0.7132], ["Hf", 0.8809, 0.6041, 0.8729], ["N", 0.0124, 0.5109, 0.9509], ["Sc", 0.2524, 0.5865, 0.8575], ["O", 0.1862, 0.81, 0.6623], ["Hf", 0.3651, 0.0085, 0.7527], ["O", 0.1178, 0.4581, 0.7103], ["O", 0.2354, 0.3067, 0.9018], ["O", 0.778, 0.707, 0.8834], ["Hf", 0.4911, 0.8919, 0.8767], ["O", 0.4167, 0.2099, 0.9066], ["Hf", 0.5661, 0.5801, 0.8699], ["Sc", 0.8355, 0.9892, 0.7565], ["O", 0.6831, 0.3438, 0.959], ["O", 0.3176, 0.3188, 0.713], ["O", 0.8328, 0.8377, 0.7186], ["Hf", 0.2561, 0.1946, 0.871], ["O", 0.8208, 0.1578, 0.7688], ["N", 0.9757, 0.6412, 0.7158], ["O", 0.4952, 0.4925, 0.6652], ["O", 0.6137, 0.2595, 0.8308], ["Hf", 0.8325, 0.4874, 0.6918], ["Hf", 0.1515, 0.6653, 0.6956], ["Hf", 0.841, 0.1444, 0.8734], ["O", 0.8507, 0.0144, 0.9069], ["Hf", 0.0403, 0.2057, 0.8159], ["O", 0.2258, 0.0862, 0.7591], ["Hf", 0.6895, 0.9995, 0.9331], ["Sc", 0.3567, 0.8266, 0.8077], ["N", 0.4751, 0.3548, 0.7817], ["Sc", 0.82, 0.9957, 0.6869], ["O", 0.3407, 0.173, 0.962], ["O", 0.2318, 0.8623, 0.7205], ["O", 0.9534, 0.0115, 0.7934], ["O", 0.56, 0.8219, 0.9091]]}, "definitions": "The barrier for holes is the channel's valence edge less the insulator's, and that for electrons is the insulator's conduction edge less the channel's. By our own rule, the glass's valence edge passes over one filled level for every 20 anions, which in oxides usually puts it 0.2 to 0.7 eV under the highest, and with nitrogen can put it further. Its conduction edge passes over up to as many empty levels that are spread over fewer than ten atoms.", "run_times": ["r²SCAN and HSE06 on the channel's crystal (4 atoms): 11 s on 16 vCPUs (Intel Xeon).", "melt, quench and vibrations of the glass with PET-MAD, 6 runs (105 atoms): 1,985 to 2,296 s each on 4 vCPUs (AMD EPYC).", "r²SCAN relaxation of the glass in the DFT code, 6 runs (105 atoms): 165 to 854 s each on 16 vCPUs (AMD EPYC, Intel Xeon).", "levels of the glass in the DFT code, once with HSE06 and twice with dielectric-dependent PBE0, 6 runs (105 atoms): 443 to 799 s each on 16 vCPUs (AMD EPYC, Intel Xeon).", "melt and quench of the insulator on the channel with PET-MAD, 10 runs (287 atoms): 928 to 1,371 s each on 16 vCPUs (AMD EPYC, Intel Xeon).", "r²SCAN relaxation of the stack in the DFT code, 10 runs (377 atoms): 457 to 1,034 s each on 16 vCPUs (AMD EPYC, Intel Xeon)."]}